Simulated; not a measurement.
{"formula": "Sr4GeBi", "space_group": "C2/c", "property": "Bader charges", "method": {"name": "r²SCAN, with Bader's analysis of the density", "program": "our DFT code", "known_error": "In our tests on over 100 crystals, our DFT code's and VASP's mean charges of an element differed by 0.01 e in the median, and by about 0.3 e at most, in perchlorates, where our DFT code's match a calculation with all the electrons."}, "notes": ["Sites are numbered by element in the order of the structure's list, and are given only where an element's atoms differ by 0.05 e or more.", "A Bader charge is not an oxidation state: in a salt it's usually smaller, and in an alloy it also counts how the atoms share the space.", "Our own script averages the atoms' charges, and gives any maximum of the density on a bond between two like atoms of a non-metal or metalloid to those atoms.", "The values leave out spin–orbit coupling."], "caution": "Some of these results are doubtful; see the notes after them.", "values": {"mean_charges_e": null}, "structure": {"cell": {"a": 10.284, "b": 14.734, "c": 7.339, "beta": 122.61}, "sites": [["Sr", "8f", 0.1163, 0.1745, 0.0952], ["Sr", "8f", 0.2092, 0.4385, 0.2835], ["Ge", "4e", 0, 0.9984, 0.25], ["Bi", "4e", 0, 0.636, 0.25]], "relaxed_in": "r²SCAN", "starting_structure": "a calculated one from the Alexandria database"}, "ground_state": {"method": "r²SCAN", "program": "our DFT code", "energy_above_hull_meV_per_atom": 86, "magnetic_order": "ferromagnetic", "kind_of_order_is_decided_in_this_method": false}, "notes_on_the_results": {"notes": ["A run for this analysis departs from the ground state's: a moment differs by 0.31 μB. So one of the two isn't converged, or they are in different states. For that reason its figures, which follow, don't count as the crystal's values.", "Bader charges, in e, as each element's mean: Sr +1.08, Ge −2.15 and Bi −2.19.", "Where an element's atoms differ, their charges by site are: Sr1 +0.98 and Sr2 +1.19.", "The atoms' regions have mean volumes, in Å³, of: Sr 30.1, Ge 47.1 and Bi 66.6.", "The remaining notes are on the crystal's structure and ground state.", "The magnetic order is undecided, since no order with opposed spins was tried. DFT often gives a metal weak moments that the real one lacks, so this one's may not be real."]}, "run_times": {"this_property": ["Our DFT code, r²SCAN single point with Bader charges, 2 runs (12 atoms, 245 k-points, spin-polarised): 4.0 to 4.2 min each on 16 vCPUs (AMD EPYC)."]}}